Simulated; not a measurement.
{"formula": "Sn2P2S6", "space_group": "Pc", "property": "relaxed structure and ground state", "method": {"name": "RPBE", "program": "dft", "in_general": "The crystal is relaxed with density functional theory in a plane-wave PAW code, using RPBE, a GGA functional, with spin. DFT starts from a learned potential's guess (PET-MAD or PET-OMat) where that lies near the starting structure, and from the starting structure too where the guess goes far. A few collinear magnetic orders are tried wherever a moment survives, and the relaxation keeps the starting symmetry unless such an order lowers it. All this is at 0 K, for perfectly ordered crystals, without zero-point energy, spin–orbit coupling, a Hubbard U or long-range dispersion forces."}, "notes": ["Its formula, as written here, counts as 2 formula units."], "structure": {"cell": {"a": 6.851, "b": 9.094, "c": 14.298, "beta": 125.17}, "sites": [["Sn", "2a", 0, 0.0669, 0], ["Sn", "2a", 0.5547, 0.2735, 0.5883], ["P", "2a", 0.1806, 0.2952, 0.6721], ["P", "2a", 0.3718, 0.0818, 0.767], ["S", "2a", 0.1091, 0.0724, 0.2121], ["S", "2a", 0.4472, 0.5626, 0.2066], ["S", "2a", 0.5855, 0.0318, 0.7127], ["S", "2a", 0.5533, 0.1166, 0.9391], ["S", "2a", 0.9745, 0.234, 0.502], ["S", "2a", 1.0039, 0.3758, 0.7374]], "relaxed_in": "RPBE", "starting_structure": "a measured one from the Crystallography Open Database", "before_relaxation": {"space_group": "Pc", "cell": {"a": 6.513, "b": 7.488, "c": 11.31, "beta": 124}, "sites": [["Sn", "2a", 0, 0.1144, 0], ["Sn", "2a", 0.4363, 0.3755, 0.5009], ["P", "2a", 0.0682, 0.3608, 0.6566], ["P", "2a", 0.322, 0.1447, 0.7904], ["S", "2a", 0.0979, 0.052, 0.278], ["S", "2a", 0.2975, 0.4483, 0.1672], ["S", "2a", 0.4813, 0.0633, 0.6877], ["S", "2a", 0.5606, 0.2437, 0.9879], ["S", "2a", 0.8361, 0.2511, 0.4628], ["S", "2a", 0.8992, 0.4462, 0.7518]]}}, "values": {"volume_Å3_per_atom": 36.41, "density_g_per_cm3": 2.24, "formation_energy_eV_per_atom": -0.341, "band_gap_eV": 2.71, "least_direct_gap_eV": 2.71, "magnetic_order": "none"}, "measured": ["The calculation began from the structure of COD 7222638 (Zeitschrift für Naturforschung B 29, 312, 1974)."], "notes_on_the_results": {"notes": ["Relaxed Sn₂P₂S₆ (its formula unit is taken as SnPS₃): space group Pc, 20 atoms in the primitive cell, 36.41 Å³ per atom, 2.24 g/cm³", "Neighbours: Sn1 and Sn2 have 3 S at 2.66 to 2.76 Å [SnS₃ trigonal pyramid]. P1 and P2 have 3 S at 2.04 to 2.06 Å and 1 P at 2.30 Å. S1, S2, S3, S4, S5 and S6 have 1 P at 2.04 to 2.06 Å and 1 Sn at 2.66 to 2.76 Å (P–S–Sn 92 to 106°).", "The strongest bonds, judged by their lengths, form layers, and the shortest contact between those is S–S at 4.72 Å.", "DFT ends in this structure both from the starting structure and from a learned potential's guess.", "Formation energy: −0.341 eV per atom, from grey Sn (space group Fd-3m), black P (space group Cmce; measured enthalpies usually start from red P or else from white P, which lies higher) and orthorhombic S₈ (space group Fddd).", "Magnetism: no moments survive from a start with parallel spins.", "Band gap (RPBE): 2.71 eV, direct, at the zone-boundary point k = (0.5, 0, −1). Here k is in the reciprocal axes of the conventional cell."]}, "run_times": {"this_calculation": ["RPBE single point, 2 runs (20 atoms, 24 k-points, spin-polarised): 20 to 26 s each on 4 vCPUs (Intel Xeon).", "RPBE relaxation, 3 runs (20 atoms): from 5 s (18 k-points, 2 steps) to 31 s (24 k-points, 14 steps) on 16 vCPUs (AMD EPYC), summing to 46 s.", "RPBE relaxation, 2 runs (20 atoms): 13 s (12 k-points, 2 steps) and 69 s (18 k-points, 15 steps) on 4 vCPUs (Intel Xeon).", "RPBE single point with band energies (20 atoms, 18 k-points, bands at 48 k-points): 16 s on 16 vCPUs (AMD EPYC).", "RPBE single point with band energies (20 atoms, 18 k-points, bands at 17 k-points): 31 s on 4 vCPUs (Intel Xeon).", "Together these used 27 vCPU-minutes."]}}